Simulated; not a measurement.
{"formula": "SrIrVO6", "space_group": "C2", "property": "relaxed structure and formation energy", "method": {"name": "r²SCAN", "program": "Our DFT code, and our DFT code for spin–orbit coupling, in r²SCAN's locally collinear form", "known_error": "On oxides and halides in our tests, it missed measured formation enthalpies by 0.07 eV per atom and volumes by 1% on average. Its competing phases and elements may have used any of our builds. Put on one zero, their energies agreed within 0.13 meV per atom in nine of ten, but about one magnetic run in fifty ended in another state."}, "notes": ["A learned potential took the relaxation's first steps, and DFT finished it. No distortion of lower symmetry was looked for, except any that an order of spins or orbitals brings, so the crystal may be unstable against one.", "The values with spin–orbit coupling rest on a further run, with no atom moved and the spins started along c. All the others leave it out. In our tests on six compounds, our DFT code and VASP differed by 0.01 eV per atom on average in the coupling's effect on the formation energy.", "The hull is built from a list of measured and predicted phases of these elements, in the same method. Most of those were relaxed by a learned potential and then loosely by DFT, which in a few left the potential's cell as it was.", "In our tests the cohesive energies of 22 transition metals missed by 0.4 eV per atom on average, and a compound carries its elements' errors in proportion.", "A label such as Sr1 counts that element's sites, in the structure's order.", "The formation energy is relative to fcc Sr (ferromagnetic in r²SCAN, unlike the real metal; the moments lower that metal by about 8 meV per Sr atom), fcc Ir, bcc V and O₂ molecules.", "Our list of phases has no other structure of this formula, so none was compared.", "Its gap is called direct or indirect in the zone of the magnetic cell, which is twice as large as the crystal's primitive cell and folds its bands.", "The magnetic orders were compared without spin–orbit coupling, which is strong on Ir, and can change which is lowest.", "r²SCAN can choose the wrong magnetic order, or give one to a crystal that really has none."], "caution": "Some of these results are doubtful; see the notes after them.", "structure": {"cell": {"a": 11.584, "b": 8.758, "c": 5.18, "beta": 114.58}, "sites": [["Sr", "2a", 0, 0, 0], ["Sr", "2b", 0, 0.4171, 0.5], ["Ir", "4c", 0.2466, 0.7893, 0.7307], ["V", "4c", 0.2274, 0.6322, 0.2111], ["O", "4c", 0.1475, 0.7795, 0.2961], ["O", "4c", 0.1479, 0.2468, 0.8754], ["O", "4c", 0.1501, 0.1616, 0.3927], ["O", "4c", 0.1503, 0.6294, 0.8235], ["O", "4c", 0.1521, 0.471, 0.2846], ["O", "4c", 0.1519, 0.9497, 0.7791]], "relaxed_in": "r²SCAN", "before_relaxation": {"source": "a calculated one from the Alexandria database", "space_group": "P312", "cell": {"a": 5.205, "c": 5.364}, "sites": [["Sr", "1a", 0, 0, 0], ["Ir", "1d", "1/3", "2/3", 0.5], ["V", "1f", "2/3", "1/3", 0.5], ["O", "6l", 0.3815, 0.009, 0.3037]]}}, "values": {"formation_energy_eV_per_atom": -2.057, "energy_above_hull_meV_per_atom": 115, "cohesive_energy_eV_per_atom": 5.46, "band_gap_eV": 0.7, "gap_is_direct": true, "least_direct_gap_eV": 0.7, "density_g_per_cm3": 5.93, "volume_Å3_per_atom": 13.28, "magnetic_order": "antiferromagnetic", "kind_of_order_is_decided_in_this_method": true, "net_moment_μB_per_formula_unit": 0.0, "formation_energy_with_spin_orbit_eV_per_atom": -2.069, "band_gap_with_spin_orbit_eV": 0.68, "dimensions_of_bonding": 3, "is_polar": true, "nearest_neighbours_Å": {"V–O": 1.75, "Ir–O": 1.86, "Sr–O": 2.48}, "neighbours": {"Sr1 and Sr2": "8 O (6 at 2.48 to 2.62 and 2 at 2.99 to 3.02 Å)", "Ir": "6 O at 1.86 to 2.06 Å [IrO₆ octahedron, uneven bonds, angles 76 to 99°]", "V": "6 O at 1.75 to 2.11 Å [VO₆ octahedron, uneven bonds, angles 77 to 103°]", "O1, O4 and O5": "1 V at 1.75 to 1.83 Å, 1 Ir at 1.97 to 2.06 Å (V–O–Ir 101 to 106°) and 1 Sr at 2.49 to 2.62 Å", "O2 and O3": "1 Ir at 1.93 Å, 1 V at 1.96 to 1.97 Å (Ir–O–V 98°) and 2 Sr (1 at 2.48 to 2.49 and 1 at 2.99 to 3.02 Å)", "O6": "1 Ir at 1.86 Å, 1 V at 2.11 Å (Ir–O–V 99°) and 1 Sr at 2.50 Å"}, "shortest_distances_of_other_pairs_Å": {"Ir–V": 2.93, "Sr–Ir": 3.68, "Sr–V": 3.81}, "lowest_mixture_of_other_formulas": [{"formula": "Sr2V2O7", "space_group": "P-1", "share_of_atoms": 0.611, "formation_energy_eV_per_atom": -3.033, "structure_is_from": "the Materials Project"}, {"formula": "IrO2", "space_group": "P4_2/mnm", "share_of_atoms": 0.333, "formation_energy_eV_per_atom": -0.949, "structure_is_from": "the Materials Project"}, {"formula": "O2", "space_group": "C2/m", "share_of_atoms": 0.056, "formation_energy_eV_per_atom": -0.028, "structure_is_from": "the Materials Project"}], "energy_above_that_mixture_meV_per_atom": 115}, "notes_on_the_results": {"notes": ["The crystal's relaxation began in space group P312 with 9 atoms in the primitive cell, and didn't keep that symmetry.", "Through its 8 O, each Sr shares edges with 2 Sr, 2 Ir and 2 V, and corners with 4 Ir and 4 V. Through its 6 O, Ir shares edges with 2 Sr and 3 V, and corners with 4 Sr. Through its 6 O, V shares edges with 2 Sr and 3 Ir, and corners with 4 Sr.", "The pattern of the opposed spins is in doubt, since the order that was lowest in rougher runs seems to lack a change of structure by which the ground state gained.", "Against the structure on which the magnetic orders were first compared, the lowest one's relaxation strains the crystal by up to 2.0% and shifts atoms by up to 0.38 Å.", "Without a U, the gap in r²SCAN of a compound with moments on an open d shell can be several times too narrow.", "The two runs' gaps are 0.69 eV with the coupling and 0.72 eV without it, and the gap that is given adds that change to the ground state's own. With the coupling, single spins ended up to 29° from their starting order and axis, so its changes include that.", "With spin–orbit coupling, Ir's spin density can point many ways within each atom, and r²SCAN has no unique form for that. The run with it takes the locally collinear form, which follows the spin's direction at each point. The gap and Ir's spin can depend strongly on that choice, and on the code. The projected form, which is our DFT code's default and takes only the spin along one axis, tends to give narrower gaps, and the multicollinear form wider ones. None is known to be the most accurate. We haven't tested this form's energies or densities of states against another code."]}, "run_times": {"relaxation_and_ground_state": ["The learned potential PET-OMat, first guess at the structure, which DFT may not use (9 atoms): 9 s on 4 vCPUs (AMD EPYC).", "Our DFT code, r²SCAN single point, 8 runs: from 8 s (9 atoms, 6×6×6 k-mesh, light settings) to 29 s (9 atoms, 8×8×8 k-mesh, spin-polarised) on 4 vCPUs (AMD EPYC), summing to 2.2 min.", "Our DFT code, r²SCAN single point, 8 runs (spin-polarised): from 11 s (18 atoms, 96 k-points, light settings) to 61 s (36 atoms, 128 k-points) on 16 vCPUs, summing to 3.7 min.", "Our DFT code, r²SCAN relaxation, 3 runs (spin-polarised): from 12 s (9 atoms, 6×6×6 k-mesh, 5 steps) to 3.5 min (36 atoms, 98 k-points, 16 steps) on 16 vCPUs, summing to 4.8 min.", "Our DFT code, r²SCAN single point with band energies, 2 runs (36 atoms, 128 k-points, spin-polarised): 93 s (bands at 39 k-points) and 2.4 min (bands at 101 k-points) on 16 vCPUs (AMD EPYC).", "Our DFT code, r²SCAN single point with band energies (36 atoms, 32 k-points, bands at 14 k-points, spin-polarised): 20 s on 16 vCPUs (Intel Xeon).", "Our DFT code, r²SCAN+SOC single point with band energies (36 atoms, 32 k-points, bands at 14 k-points, with a search for the band edges over many further k-points): 5.2 min on 16 vCPUs (Intel Xeon).", "Together these used 4.9 vCPU-hours."]}}